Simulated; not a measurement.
{"formula": "CsNdTe2", "space_group": "R-3m", "property": "large polarons", "method": {"name": "r²SCAN+rVV10, by Fröhlich's model and Feynman's solution of it, from the band masses, the Born charges and the vibrations at Γ, with the response to a field in r²SCAN", "program": "our DFT code", "known_error": "In our tests on six simple semiconductors and halides, the electrons' coupling lay within 20% of the value that follows from measurements in five (listed by Devreese, arXiv:cond-mat/0004497) and was half of it in CuCl (whose measured phonon we took from memory), and holes, edges of d or f bands and compounds of Pb, Bi or Po weren't tested; none of those tests used our PAW files with 4f in the core."}, "notes": ["Spin–orbit coupling is left out. Where an edge is made of the levels of Te, other than s levels, it can change that carrier's mass severalfold, and the other values change with the mass.", "With 4f held in the core, the band edges are those of the other electrons, and the real crystal may have a 4f level between them.", "Masses are in electron masses, at the polar phonons' energy from each band edge, and α is the Fröhlich coupling. The model leaves out short-range forces, which can trap a carrier whatever its α.", "Here k is in the reciprocal vectors of the cell that is given.", "The remaining notes are on the crystal's structure and ground state.", "Nd is calculated as trivalent, with its 4f electrons held in the core, so their moment and levels are left out. Its PAW file is pslibrary's, regenerated with an added f projector that was set by agreement with VASP.", "The gap in r²SCAN+rVV10 is typically 20 to 30% too narrow, by our tests.", "With spin–orbit coupling a gap in r²SCAN+rVV10 is usually too narrow, so it needn't be nearer the real one than the gap without.", "The ground state's values with spin–orbit coupling are our DFT code's without it, plus the changes that VASP finds in r²SCAN, since our DFT code can't add it with our PAW files that hold 4f electrons in the core."], "caution": "The crystal's structure or ground state is in some doubt; see the notes after the results.", "values": {"electron_frohlich_coupling": 1.71, "electron_polaron_binding_meV": 31, "electron_polaron_mass_m_e": 0.65, "hole_frohlich_coupling": 1.75, "hole_polaron_binding_meV": 32, "hole_polaron_mass_m_e": 0.69, "mean_longitudinal_polar_phonon_meV": 18}, "structure": {"cell": {"a": 4.624, "c": 26.644}, "sites": [["Cs", "3a", 0, 0, 0], ["Nd", "3b", 0, 0, 0.5], ["Te", "6c", 0, 0, 0.2324]], "relaxed_in": "r²SCAN+rVV10", "starting_structure": "a measured one from the Crystallography Open Database"}, "ground_state": {"method": "r²SCAN+rVV10", "program": "our DFT code", "energy_above_hull_meV_per_atom": 0, "magnetic_order_without_4f_moments": "none"}, "notes_on_the_results": {"notes": ["ε∞ is 5.96 and ε₀ is 12.5, and 1/ε∞ − 1/ε₀, as a mean over directions, is 0.0866. The longitudinal polar modes that screen most lie between 15 and 20 meV.", "Electrons, at the zone-boundary point k = (0, 0.5, 1): the conductivity mass is 0.45, and α uses ⟨√m⟩² = 0.51. Summed over the polar modes, α is 1.71, and with a mean phonon of 18 meV the length √(ħ/2mω) is 20.4 Å. The polaron is bound by 31.3 meV, and its mass is 0.65. With the band's anisotropy, the coupling is taken to add to the polaron's mass as α = 1.99 would in a round band. By direction and band, the masses run from about 0.26 to 1.6 or more, so one mass stands for them only roughly.", "Holes, at Γ: the conductivity mass is 0.47, and α uses ⟨√m⟩² = 0.53, over 2 bands. Summed over the polar modes, α is 1.75, and with a mean phonon of 18 meV the length √(ħ/2mω) is 20.2 Å. The polaron is bound by 31.7 meV, and its mass is 0.69. With the band's anisotropy, the coupling is taken to add to the polaron's mass as α = 1.99 would in a round band. The bands' mixing, which is left out, would make the polaron heavier. By direction and band, the masses run from about 0.18 to 2.4 or more, so one mass stands for them only roughly.", "The remaining notes are on the crystal's structure and ground state.", "The ground state's band edges weren't searched for again with spin–orbit coupling, so its gap with that may be too wide."]}, "run_times": {"this_property": ["Our DFT code, r²SCAN+rVV10 finite-difference Γ-point phonons with their ground state (4 atoms, 100 k-points): 41 s on 16 vCPUs (AMD EPYC).", "Our DFT code, r²SCAN DFPT permittivity and Born charges with their ground state (4 atoms, 100 k-points, 240-point k-mesh for the field's response in a reduced basis, 1,920-point k-mesh for the sum of the electric susceptibility): 4.1 min on 4 vCPUs (AMD EPYC).", "Our DFT code, r²SCAN+rVV10 single point with band energies, 2 runs (4 atoms, 50 k-points): 8 s (bands at 56 k-points) and 11 s (bands at 98 k-points) on 4 vCPUs (AMD EPYC).", "Together these used 29 vCPU-minutes."]}}